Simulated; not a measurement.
{"formula": "C15H6CuN7S", "space_group": "Pmn2_1", "property": "spin–orbit splittings at the band edges", "method": {"name": "r²SCAN with spin–orbit coupling", "program": "dft", "known_error": "In our tests on 11 semiconductors with no atom heavier than tellurium, r²SCAN's split-off energies were typically 5% under the measured ones (in Carrier and Wei, arXiv:cond-mat/0403409), while its gaps are usually too narrow, and its spin splittings have had only one test against measurement (Sakano et al., arXiv:1205.3005)."}, "notes": ["The bands, and so the gap, were made self-consistent with spin–orbit coupling, with no atom moved.", "Coordinates of k are in the reciprocal axes of the conventional cell.", "The remaining notes are on the crystal's structure and ground state.", "r²SCAN+rVV10 puts Cu's and Ag's filled d levels too high, so such a compound's gap is typically 0.6 to 1.1 eV too narrow, and can close."], "values": {"r²SCAN_gap_without_the_coupling_eV": 0.85, "r²SCAN_gap_with_the_coupling_eV": 0.85, "valence_top_at": "zone-boundary point k = (0, 0.5, 0.5)", "conduction_bottom_at": "near k = (0.17, 0.5, 0)", "valence_spin_splitting_meV": 0, "conduction_spin_splitting_meV": 3, "conduction_spin_splitting_coefficient_α_eV_Å": "under 0.05"}, "structure": {"cell": {"a": 22.631, "b": 6.051, "c": 5.285}, "sites": [["Cu", "2a", 0, 0.0507, -0.0098], ["C", "2a", 0, 0.5704, 0.182], ["C", "4b", 0.0868, 0.9434, 0.6056], ["C", "4b", 0.1061, 0.2767, 0.7984], ["C", "4b", 0.1323, 0.9763, 0.4323], ["C", "4b", 0.1441, 0.8159, 0.2438], ["C", "4b", 0.153, 0.3221, 0.6385], ["C", "4b", 0.1662, 0.171, 0.4483], ["C", "4b", 0.2126, 0.2089, 0.2724], ["N", "2a", 0, 0.7546, 0.112], ["N", "4b", 0.0733, 0.0924, 0.7832], ["N", "4b", 0.154, 0.6876, 0.0876], ["N", "4b", 0.2492, 0.2369, 0.1236], ["H", "4b", 0.0607, 0.7933, 0.5997], ["H", "4b", 0.0943, 0.3922, 0.9464], ["H", "4b", 0.1787, 0.4715, 0.6628], ["S", "2a", 0, 0.3208, 0.3006]], "relaxed_in": "r²SCAN+rVV10", "starting_structure": "a measured one from the Crystallography Open Database"}, "ground_state": {"method": "r²SCAN+rVV10", "program": "dft", "energy_above_hull_meV_per_atom": 350, "magnetic_order": "none"}, "notes_on_the_results": {"notes": ["Without the coupling, neither edge is a threefold level that lies clear of the other bands, so no split-off energy is given.", "Spins at the valence edge: the band's two branches lie within 1 meV of each other. At the zone-boundary point k = (0, 0.5, 0.5) the level is fourfold, or nearly, so no one linear coefficient describes it.", "Spins at the conduction edge: the band's two branches lie 3.1 meV apart. The edge lies 0.046 Å⁻¹ from the zone-boundary point k = (0, 0.5, 0), where time reversal makes them meet, and under 1 meV lower than the band there. Near that point they have no splitting that is linear in k, or one with a coefficient under 0.05 eV Å. The fit gives about 0.033, which is too small to be resolved here."]}, "run_times": {"this_property": ["r²SCAN single point, 2 runs (60 atoms): 14 s (18 k-points) and 29 s (60 k-points) on 16 vCPUs (AMD EPYC).", "r²SCAN single point with band energies, 2 runs (60 atoms, 32 k-points): 30 s (bands at 20 k-points) and 44 s (bands at 54 k-points) on 16 vCPUs (AMD EPYC).", "r²SCAN+SOC single point with band energies (60 atoms, 24 k-points, with a search for the band edges over many further k-points): 3.5 min on 16 vCPUs (AMD EPYC).", "Together these used 87 vCPU-minutes."]}}